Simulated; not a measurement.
{"formula": "CaSeO4", "space_group": "P2_1/c", "property": "spin–orbit splittings at the band edges", "method": {"name": "r²SCAN with spin–orbit coupling", "program": "dft", "known_error": "In our tests on 11 semiconductors with no atom heavier than tellurium, r²SCAN's split-off energies were typically 5% under the measured ones (in Carrier and Wei, arXiv:cond-mat/0403409), while its gaps are usually too narrow, and its spin splittings have had only one test against measurement (Sakano et al., arXiv:1205.3005)."}, "notes": ["The bands, and so the gap, were made self-consistent with spin–orbit coupling, with no atom moved.", "The crystal has an inversion, which with time reversal keeps every level twofold, so no band's spins are split.", "The remaining notes are on the crystal's structure and ground state.", "A real form can lie above another if it is made at high pressure or temperature. DFT can also misrank two forms, as r²SCAN puts rutile above anatase, and hcp Co above bcc.", "The gap in r²SCAN is typically 20 to 30% too narrow, by our tests."], "caution": "The crystal's structure or ground state is in some doubt; see the notes after the results.", "structure": {"cell": {"a": 6.691, "b": 7.088, "c": 8.316, "beta": 127.12}, "sites": [["Ca", "4e", 0.1876, 0.149, 0.2788], ["Se", "4e", 0.3107, 0.6621, 0.195], ["O", "4e", 0.1197, 0.6546, 0.607], ["O", "4e", 0.1772, 0.5008, 0.2438], ["O", "4e", 0.3432, 0.6018, 0.0208], ["O", "4e", 0.3993, 0.2095, 0.1131]], "relaxed_in": "r²SCAN", "starting_structure": "a calculated one from the Materials Project"}, "values": {"r²SCAN_gap_without_the_coupling_eV": 4.54, "r²SCAN_gap_with_the_coupling_eV": 4.54, "valence_top_at": "Γ", "conduction_bottom_at": "Γ", "valence_spin_splitting_meV": 0, "valence_spin_splitting_coefficient_α_eV_Å": 0, "conduction_spin_splitting_meV": 0, "conduction_spin_splitting_coefficient_α_eV_Å": 0}, "ground_state": {"method": "r²SCAN", "program": "dft", "energy_above_hull_meV_per_atom": 8, "magnetic_order": "none"}, "notes_on_the_results": {"notes": ["Without the coupling, neither edge is a threefold level that lies clear of the other bands, so no split-off energy is given.", "The remaining notes are on the crystal's structure and ground state.", "The crystal lies 8 meV per atom above another structure of this formula, one from the Materials Project in space group Cmce."]}, "run_times": {"this_property": ["r²SCAN+SOC single point with band energies (24 atoms, 36 k-points, with a search for the band edges over many further k-points): 22 s on 16 vCPUs (AMD EPYC)."]}}